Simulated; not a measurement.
{"formula": "Y3TaO7", "space_group": "Cmcm", "property": "electric field gradients and quadrupole couplings", "method": {"name": "r²SCAN", "program": "dft", "known_error": "In our tests on 74 crystals, 83 quadrupole couplings of various elements lay typically 10% from the measured ones, and within 25% four times in five, though small ones can be far off."}, "notes": ["The gradients are for atoms at rest. Vzz is the tensor's principal value of largest size. A coupling is the size of eQVzz/h, for the isotope's tabulated quadrupole moment Q (Stone, IAEA, INDC(NDS)-0833, 2021). A site's number counts its element's sites in the structure's order.", "Spin–orbit coupling is left out, which can move the gradients at and beside Ta. In our tests it moved some heavy elements' by next to nothing, and Bi's in Bi₂Se₃ by over half.", "The remaining notes are on the crystal's structure and ground state.", "In a wide-gap oxide of Ti, V, Nb, Ta, Mo or W, the gap in r²SCAN is typically 0 to 15% below the measured edge of absorption, by our tests.", "With spin–orbit coupling a gap in r²SCAN is usually too narrow, so it needn't be nearer the real one than the gap without."], "caution": "Some of these results are doubtful; see the notes after them.", "structure": {"cell": {"a": 7.405, "b": 10.488, "c": 7.466}, "sites": [["Y", "4a", 0, 0, 0], ["Y", "8g", 0.2329, 0.267, 0.25], ["Ta", "4b", 0, 0.5, 0], ["O", "4c", 0, 0.1379, 0.25], ["O", "4c", 0, 0.4342, 0.25], ["O", "4c", 0, 0.8709, 0.25], ["O", "16h", 0.1968, 0.3754, 0.532]], "relaxed_in": "r²SCAN", "starting_structure": "a calculated one from the Materials Project"}, "values": {"sites": {"Y1": {"Vzz_1e21_V_per_m2": 11.9, "asymmetry": 0.92}, "Y2": {"Vzz_1e21_V_per_m2": -9.23, "asymmetry": 0.87}, "Ta": {"Vzz_1e21_V_per_m2": 32.5, "asymmetry": 0.34, "isotope": "181Ta", "quadrupole_coupling_size_MHz": 2490, "highest_NQR_line_MHz": 527}, "O1": {"Vzz_1e21_V_per_m2": -2.83, "asymmetry": 0.51, "Vzz_axis": "along a", "isotope": "17O", "quadrupole_coupling_size_MHz": 1.75, "highest_NQR_line_MHz": 0.503}, "O2": {"Vzz_1e21_V_per_m2": -1.49, "asymmetry": 0.61, "Vzz_axis": "along a", "isotope": "17O", "quadrupole_coupling_size_MHz": 0.921, "highest_NQR_line_MHz": 0.26}, "O3": {"Vzz_1e21_V_per_m2": 0.59, "asymmetry": 0.54, "Vzz_axis": "along c", "isotope": "17O", "quadrupole_coupling_size_MHz": 0.365, "highest_NQR_line_MHz": 0.104}, "O4": {"Vzz_1e21_V_per_m2": 1.92, "asymmetry": 0.65, "Vzz_axis": "at 67° to its shortest bond (to Ta)", "isotope": "17O", "quadrupole_coupling_size_MHz": 1.19, "highest_NQR_line_MHz": 0.333}}}, "ground_state": {"method": "r²SCAN", "program": "dft", "energy_above_hull_meV_per_atom": 0, "magnetic_order": "none"}, "notes_on_the_results": {"notes": ["By Löwdin's projections, O1's p orbital along the axis of Vzz holds 1.70 electrons, and the two across it 1.67 each on average; O2's p orbital along the axis of Vzz holds 1.70 electrons, and the two across it 1.65 each on average; O4's p orbital along the axis of Vzz holds 1.66 electrons, and the two across it 1.68 each on average. These counts move charge from anions to cations, so they compare only between sites with like neighbours, and to about 0.03 electron. So small an imbalance says little about the gradient.", "Where the asymmetry is near 1, Vzz's sign and axis say little."]}, "run_times": {"this_property": ["r²SCAN single point with electric field gradients (22 atoms, 128 k-points): 18 s on 4 vCPUs (AMD EPYC).", "r²SCAN single point (22 atoms, 128 k-points): 23 s on 4 vCPUs (AMD EPYC).", "Together these used 2.7 vCPU-minutes."]}}